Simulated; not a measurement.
{"formula": "Hf5Zr3", "space_group": "Pmm2", "property": "Bader charges", "method": {"name": "r²SCAN, with Bader's analysis of the density", "program": "our DFT code", "known_error": "In our tests on over 100 crystals, our DFT code's and VASP's mean charges of an element differed by 0.01 e in the median, and by about 0.3 e at most, in perchlorates, where our DFT code's match a calculation with all the electrons."}, "notes": ["Sites are numbered by element in the order of the structure's list, and are given only where an element's atoms differ by 0.05 e or more.", "A Bader charge is not an oxidation state: in a salt it's usually smaller, and in an alloy it also counts how the atoms share the space.", "Our own script averages the atoms' charges, and gives any maximum of the density on a bond between two like atoms of a non-metal or metalloid to those atoms.", "Electrons between the atoms, as in an electride, count as an atom's unless the density has a maximum there.", "The values leave out spin–orbit coupling."], "structure": {"cell": {"a": 3.215, "b": 5.073, "c": 11.165}, "sites": [["Hf", "1a", 0, 0, 0], ["Hf", "1a", 0, 0, 0.4934], ["Hf", "1b", 0, 0.5, 0.1656], ["Hf", "1c", 0.5, 0, 0.2463], ["Hf", "1d", 0.5, 0.5, 0.4111], ["Zr", "1b", 0, 0.5, 0.6602], ["Zr", "1c", 0.5, 0, 0.7473], ["Zr", "1d", 0.5, 0.5, 0.9161]], "relaxed_in": "r²SCAN", "starting_structure": "a calculated one from the Alexandria database"}, "values": {"mean_charges_e": {"Hf": -0.13, "Zr": 0.22}, "charges_of_unlike_sites_e": {"Hf1": -0.35, "Hf2": -0.14, "Hf3": -0.04, "Hf4": 0.03, "Hf5": -0.16, "Zr1": 0.12, "Zr2": 0.2, "Zr3": 0.33}, "mean_basin_volumes_Å3": {"Hf": 23.4, "Zr": 21.8}}, "ground_state": {"method": "r²SCAN", "program": "our DFT code", "energy_above_hull_meV_per_atom": 23, "magnetic_order": "none"}, "run_times": {"this_property": ["Our DFT code, r²SCAN single point with Bader charges (8 atoms, 462 k-points): 95 s on 4 vCPUs (AMD EPYC)."]}}